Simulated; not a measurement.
{"formula": "Rh2MnSn", "space_group": "Fm-3m", "property": "surface energy and work function", "of": {"face": "(1 0 0)", "terminations": ["2 Rh, with MnSn at 1.56 Å beneath it as cut", "MnSn, with 2 Rh at 1.56 Å beneath it as cut"]}, "method": {"name": "r²SCAN on a slab", "program": "dft", "known_error": "In our r²SCAN tests on four faces of Fe and Ni, work functions were 0.25 to 1.0 eV too low, and Fe's mean surface energy matched measurement; other magnets' are untested."}, "notes": ["The slab was started in the crystal's magnetic order, and no other was tried at the face.", "The surface stress is rough: in our test on one face of a metal, it went from 0.8 to 1.9 N/m with the mesh and the thickness.", "The moments are sizes, for each element's outermost atoms, however deep those lie. Each is within a sphere whose radius is about 0.4 of its atom's shortest bond, so a change in that bond at the face changes the value by that alone.", "The cut breaks 20.5 Rh–Mn (2.71 Å), 20.5 Rh–Sn (2.71 Å), 10.2 Mn–Sn (3.13 Å) and 10.2 Rh–Rh (3.13 Å) bonds per nm², for the two new faces together.", "The slab's two sides differ, so its energy and stress are their means, and any pair of numbers is in the order of the terminations.", "The slab is bare and stoichiometric. A learned potential (PET-OMat) chose its cut and starting positions, from which r²SCAN relaxed it, with its middle held. A reconstruction may have been missed, and no other thickness was tried.", "The values leave out spin–orbit coupling.", "The remaining notes are on the crystal's structure and ground state.", "r²SCAN can give a metal moments that are too large, or that the real one lacks, and can choose the wrong order."], "values": {"mean_surface_energy_J_per_m2": 2.11, "work_function_eV": [4.42, 4.15], "mean_tensile_surface_stress_averaged_over_directions_N_per_m": 2.9, "outer_atoms_move_out_from_slab_middle_A": [{"Rh": -0.15}, {"Mn": -0.04, "Sn": 0.12}], "moment_within_spheres_of_topmost_atoms_μB": [{"Rh": 0.48, "Mn": 3.9}, {"Rh": 0.45, "Mn": 4.19}], "their_moment_within_spheres_in_the_crystal_μB": [{"Rh": 0.52, "Mn": 4.01}, {"Rh": 0.52, "Mn": 4.01}]}, "structure": {"cell": {"a": 6.253}, "sites": [["Rh", "8c", 0.25, 0.25, 0.25], ["Mn", "4a", 0, 0, 0], ["Sn", "4b", 0.5, 0.5, 0.5]], "relaxed_in": "r²SCAN", "starting_structure": "a measured one from the Crystallography Open Database", "slab": {"atoms": 16, "thickness_A": 12.5, "surface_cell": {"a": 4.42, "b": 4.42, "gamma": 90.0}}}, "ground_state": {"method": "r²SCAN", "program": "dft", "energy_above_hull_meV_per_atom": 0, "magnetic_order": "ferromagnetic"}, "notes_on_the_results": {"notes": ["Another cut of this face gives 2.04 J/m²."]}, "run_times": {"this_property": ["The learned potential PET-OMat, first guess at the structure, which DFT may not use (4 atoms): 7 s on 4 vCPUs (AMD EPYC).", "The learned potential PET-OMat, screening and relaxations of candidate slabs, 3 runs (at most 96 atoms): from 22 s (1 face) to 57 s (8 faces) on 16 vCPUs (AMD EPYC), summing to 1.7 min.", "r²SCAN relaxation in a fixed cell, 5 runs (spin-polarised, cell with vacuum): from 24 s (12 atoms, 81 k-points, 4 steps) to 90 s (32 atoms, 36 k-points, 4 steps) on 16 vCPUs (AMD EPYC), summing to 4.1 min.", "r²SCAN single point, 7 runs (spin-polarised): from 25 s (12 atoms, 169 k-points, cell with vacuum) to 96 s (32 atoms, 81 k-points, cell with vacuum) on 16 vCPUs (AMD EPYC), summing to 7.0 min.", "r²SCAN single point, 3 runs (4 atoms, spin-polarised): from 65 s (3,042 k-points) to 2.1 min (3,510 k-points) on 4 vCPUs (AMD EPYC), summing to 4.4 min.", "Together these used 3.7 vCPU-hours.", "These runs were for 5 cuts of its faces together."]}}